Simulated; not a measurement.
{"formula": "Rb2K3AgBr6", "space_group": "C2/m", "property": "band gap", "method": {"name": "HSE06, without phonons or spin–orbit coupling, but for the values that name the coupling", "program": "dft"}, "notes": ["Coordinates of k are in the reciprocal axes of the conventional cell."], "values": {"band_gap_eV": 4.27, "gap_type": "indirect", "valence_top_at": "zone-boundary point k = (0, 0, 0.5)", "conduction_bottom_at": "Γ", "least_direct_gap_eV": 4.35, "least_direct_gap_at": "Γ", "band_gap_with_spin_orbit_eV": 4.24}, "structure": {"cell": {"a": 8.012, "b": 13.866, "c": 7.906, "beta": 109.48}, "sites": [["Rb", "4g", 0, 0.1672, 0], ["K", "2c", 0, 0, 0.5], ["K", "4h", 0, 0.3295, 0.5], ["Ag", "2b", 0, 0.5, 0], ["Br", "4i", 0.291, 0, 0.2292], ["Br", "8j", 0.2599, 0.155, 0.7488]], "relaxed_in": "r²SCAN+rVV10", "starting_structure": "a calculated one from the Alexandria database"}, "ground_state": {"method": "r²SCAN+rVV10", "program": "dft", "energy_above_hull_meV_per_atom": 46, "band_gap_eV": 3.41, "magnetic_order": "none"}, "notes_on_the_results": {"notes": ["The gap with spin–orbit coupling is HSE06's, less the 0.03 eV that the coupling takes from the gap in r²SCAN on this structure."], "on_the_method": {"known_error": "In our tests on ten ionic halides to which it gave 4 to 6 eV, HSE06 was 1.1 to 2.6 eV narrower than the measured band gap."}}, "run_times": {"this_property": ["HSE06 single point with band energies (12 atoms, 18 k-points, bands at 5 k-points): 26 s on 16 vCPUs (Intel Xeon).", "r²SCAN single point, 2 runs (12 atoms): 11 s (3×3×3 k-mesh) and 25 s (96 k-points) on 4 vCPUs (Intel Xeon).", "r²SCAN single point with band energies, 2 runs (12 atoms, 3×3×3 k-mesh): 6 s (bands at 43 k-points) and 15 s (bands at 81 k-points) on 16 vCPUs (Intel Xeon).", "r²SCAN single point with band energies (12 atoms, 3×3×3 k-mesh, bands at 15 k-points): 14 s on 4 vCPUs (Intel Xeon).", "r²SCAN+SOC single point with band energies (12 atoms, 3×3×3 k-mesh, with a search for the band edges over many further k-points): 27 s on 16 vCPUs (Intel Xeon).", "Together these used 23 vCPU-minutes.", "Of these, the runs added for a study of the band edges with spin–orbit coupling (methods run: r²SCAN, r²SCAN+SOC) used 16 vCPU-minutes.", "A calculation may also rest on runs that weren't added for it."]}}